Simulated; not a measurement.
{"formula": "Ba3Bi2(PO4)4", "space_group": "C2/c", "property": "refractive index and optical absorption", "method": {"name": "r²SCAN with spin–orbit coupling, by independent particles, with the shift that would give HSE06's gap without the coupling, and without excitons, local fields or phonons", "program": "dft", "known_error": "In our tests it missed 15 measured gaps of compounds of Tl, Pb or Bi by 0.4 eV on average, mostly too low, and eight refractive indices were 4% too high."}, "notes": ["Each transition is smeared by 0.1 eV, which limits how well an onset is placed.", "The remaining notes are on the crystal's structure and ground state.", "With spin–orbit coupling a gap in r²SCAN is usually too narrow, so it needn't be nearer the real one than the gap without."], "caution": "The crystal's structure or ground state is in some doubt; see the notes after the results.", "values": {"refractive_index_at_long_wavelengths": 1.81, "electronic_permittivity": 3.28, "refractive_index_at_589_nm": 1.84, "refractive_index_at_589_nm_by_polarisation": {"perpendicular to the bc plane": 1.8, "along c": 1.86, "along b": 1.86}, "birefringence_at_long_wavelengths": 0.054, "birefringence_at_589_nm": 0.062, "abbe_number": 38, "onset_of_direct_absorption_at_1_per_μm_eV": 4.76, "onset_above_band_gap_eV": 0.01, "onset_of_direct_absorption_at_10_per_μm_eV": 5.13, "direct_absorption_at_589_nm_per_μm": 0, "efficiency_of_an_ideal_solar_cell_0.5_μm_thick_by_direct_absorption_percent": 0.0}, "structure": {"cell": {"a": 20.474, "b": 8.804, "c": 8.739, "beta": 109.99}, "sites": [["Ba", "4e", 0, 0.0548, 0.25], ["Ba", "8f", 0.2166, 0.0622, 0.7744], ["Bi", "8f", 0.0812, 0.4418, 0.6843], ["P", "8f", 0.1112, 0.2127, 0.9876], ["P", "8f", 0.1447, 0.3061, 0.4508], ["O", "8f", 0.0651, 0.319, 0.4031], ["O", "8f", 0.0737, 0.0889, 0.0467], ["O", "8f", 0.0795, 0.3736, -0.0034], ["O", "8f", 0.0949, 0.1934, 0.7987], ["O", "8f", 0.1695, 0.4263, 0.3517], ["O", "8f", 0.1733, 0.358, 0.6347], ["O", "8f", 0.1708, 0.1485, 0.4386], ["O", "8f", 0.1896, 0.2079, 0.0731]], "relaxed_in": "r²SCAN", "starting_structure": "a measured one from the Crystallography Open Database"}, "ground_state": {"method": "r²SCAN", "program": "dft", "energy_above_hull_meV_per_atom": 0, "magnetic_order": "none"}, "notes_on_the_results": {"notes": ["Every transition is moved up by 1.00 eV, which without the coupling would make the least direct gap 5.54 eV, as in HSE06. The coupling narrows r²SCAN's least direct gap by 0.79 eV, to 3.76 eV, which the shift makes 4.76 eV. It narrows r²SCAN's band gap by 0.79 eV, and the same change turns the 5.54 eV in HSE06 into 4.75 eV.", "Up to 12 eV, the mean ε₂, smoothed, has peaks of 2.1 at 6.2 eV and 2.6 at 8.4 eV.", "Without the coupling, by the same functional and shift, absorption would reach 1 per μm at 5.57 eV, which is 0.03 eV above its band gap of 5.54 eV; the index at 589 nm would be 1.82; the Abbe number would be 44.9; a film's efficiency would be 0.0%.", "The remaining notes are on the crystal's structure and ground state.", "The ground state's band edges weren't searched for again with spin–orbit coupling, so its gap with that may be too wide.", "Without spin–orbit coupling, a wide gap in r²SCAN of an oxide of Bi is typically within about 10% of the measured edge of absorption."]}, "run_times": {"this_property": ["r²SCAN single point (50 atoms, 16 k-points): 9 s on 16 vCPUs (AMD EPYC).", "HSE06 single point with band energies (50 atoms, 9 k-points, bands at 6 k-points): 81 s on 16 vCPUs (AMD EPYC).", "r²SCAN+SOC single point with band energies (50 atoms, 16 k-points, with a search for the band edges over many further k-points): 75 s on 16 vCPUs (AMD EPYC).", "r²SCAN+SOC single point with independent-particle optics (50 atoms, 24 k-points, 192-point k-mesh for the optics, 370 empty bands): 97 min on 32 vCPUs (AMD EPYC).", "r²SCAN single point with independent-particle optics, 2 runs (50 atoms, 24 k-points, 185 empty bands): 8.7 min (192-point k-mesh for the optics) and 15 min on 16 vCPUs (AMD EPYC).", "Together these used 59 vCPU-hours."]}}